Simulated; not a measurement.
{"what": "the Si 2p and O 1s XPS lines at a defect", "defect": "a vacancy of O", "place": "4.8 Å into the amorphous Si₄O₅N₂ from interface 2, Si(001) under Si₄O₅N₂", "stack": "Si₄O₅N₂ on Si(001)", "series": ["XPS lines: the O vacancy in a stack of Si₄O₅N₂ on Si(001), by its depth at interface 2, Si(001) under Si₄O₅N₂"], "model": "The clean cell has 236 atoms and is 11.5 × 11.5 Å in the plane. It repeats 18 Å of Si and 11 Å of amorphous Si₄O₅N₂, with no vacuum. In the plane the Si has r²SCAN's lattice constant (a = 5.444 Å). The film is one small, fully bonded network of about 2.4 g/cm³, which stands in for the glass. The channel's atoms with one, two and three bonds to O or N number 4, 4 and 1 at interface 1, and 4, 5 and 3 at interface 2. The cell is one of 48 networks that were annealed by switching bonds under a model of springs, with six H atoms on chosen sorts of site. The learned potential PET-MAD relaxed the lowest, and r²SCAN chose among eight for a low energy, a clean gap, a small field in the channel and a usual density. The cell was aged until 47 anneals and pushes with PET-MAD proposed nothing that r²SCAN put 0.01 eV lower. r²SCAN then relaxed its atoms and its period. A real interface has many local structures, and this is only one.", "method": "XPS binding energies by ΔSCF in VASP 6.6.1, with plane waves to 420 eV and PAW potentials, in the screened hybrid HSE06, the meta-GGA r²SCAN and the GGA PBEsol, each self-consistent. A binding energy is the total energy with one core electron taken from one atom, less the ground state's, with the atoms held. The valence electrons relax about the hole. The hole is spherical and has no spin, and the other core electrons are frozen, so there are no multiplets, spin–orbit splittings, satellites or widths. The structures were relaxed beforehand in our DFT code's HSE06. The runs have the one k-point (¼, ¼, ¼). The electron leaves the cell, and the hole's periodic images are removed by this study's own solution of Komsa and Pasquarello's model, with the layers' calculated optical permittivities. That leaves a lone hole at its nearest interface, with the thick layer on each side going on for ever, and with any layer of under 8.5 Å between them as it is. No layer has free carriers. The defect has the lowest form that a search found near its site, from starts that were built by rule or proposed by learned potentials. It's named as it was built, and its bonds show what it became. Only a few of the added and near atoms have a hole. Most near ones were picked for a bond to an added atom or for the largest change of their potential in our DFT code, so they aren't typical. Each charge has the spin that a search for lower electronic states found in our DFT code, and keeps it with the hole. Of the charges that stayed at the defect, those given are up to three that HSE06 has lowest as the Fermi level crosses the gap of Si, with the one at its top, and the neutral one of a bare O vacancy. None under −4 was tried, and those over +4 only for some impurities and added protons. The defect's own images are removed by that model too, with static permittivities, and its cell is lined up with the clean stack at the far atoms. The PAW files are H, N, O and Si_GW. VASP's warning from BRMIX comes once, as a charged cell's run starts from neutral atoms' densities, and is harmless there. Where mixing didn't settle, a run went on by direct minimisation, and any error from FEXCP is that first try's.", "known_errors": "Against measurements, this study's HSE06 values (r²SCAN's at metals) were off on average by 0.32 eV (28.4%) in 55 shifts of atoms at interfaces or defects (with the right sign in 50 of the 51 of 0.3 eV or more), 0.33 eV (12.1%) in 16 shifts between layers (with the right sign in 16 of the 16 of 0.3 eV or more) and 0.42 eV (42% of a typical shift of 1 eV) in 38 lines counted from another element's or from a metal's Fermi level. Our marks are 25% with nine right signs in ten for each of the first two groups, and 0.5 eV for the third. By those, the first misses. Without GeO₂'s values, whose miss led us to change Ge's PAW file, the first group was 0.29 eV (26.6%) off, and the first misses. 49 more measured values have no calculated one. A measured peak's assignment to a bonding is itself often inferred, and some were measured on another shell, as Ga's and Ge's 3d. Of the shifts in the first two groups, Si's 36 were 0.20 eV (10.8%) off; O's 12 were 0.50 eV (32.1%) off. As a test of the frozen core, HSE06's shifts between gas molecules were set against all-electron ΔSCF in PySCF: Si 2p was, on average over 5 shifts, 0.26 eV (12%) too large; O 1s was, on average over 15 shifts, 0.02 eV (1%) off. In r²SCAN, a cell of twice the area moved six shifts in three clean stacks by up to 0.04 eV (4% of a shift of 1 eV), and a 4 × 4 mesh of k-points by up to 0.01. A shift between two layers includes this model's interface dipole. Its error can only be judged from the band offsets, which have the functional's own error too. Over this study's defects the size checks average 0.02, 0.03 and 0.07 eV at charges 0, ±1 and ±2 (about 9, 3 and 6% of the initial-state changes), though far-reaching forms have none. At ±3 and ±4, where few have one, the correction for the defect's images averages 0.4 eV (25%). No higher charge has one, so those are the least sure. ", "conventions": "A shift is positive where the binding energy is higher, and counts from a layer's mean line in the clean stack: Si 2p from that of the Si and O 1s from that of the amorphous Si₄O₅N₂. A mean line is that of the layer's regular inner atoms, with their mean initial state and the mean screening of up to three of them. A shift's initial-state part is that of the core's Kohn–Sham level in the ground state, and its final-state part is the rest, which comes from how the hole is screened. Each binding energy is calculated as a difference from the same line in a gas, and put on an absolute scale by the measured Si 2p at 107.3 eV in SiH₄ (as given in Ozaki, arXiv:1607.05544, 2016) and O 1s at 539.9 eV in H₂O (as given in Huang, J. Chem. Theory Comput., 20, 7990, 2024). A shift uses no measured value. The valence edge of Si is its bulk's, at the layer's middle in the clean stack, in each functional's own bands, and a crystal's includes spin–orbit coupling. Its distance from this cell's last filled level is our DFT code's, with r²SCAN's for PBEsol. A measurement from the Fermi level is higher by that level's height over the edge. An IAO charge is an atom's charge in our DFT code's intrinsic atomic orbitals, in HSE06, without the hole. Atoms keep their numbers in the clean stack. A depth counts from the plane that divides two layers, which an interface's own atoms can lie on either side of. Both interfaces are Si(001) under Si₄O₅N₂. Added atoms follow the last. A change is an atom's binding energy with the defect, less its own in the clean stack. Places in Å count from the defect's centre, with z across the layers. A size check is what a cell of twice the area, relaxed again, would add to a line's initial-state part, going by the potential at that atom in our DFT code's HSE06. The values don't include it.", "mean_lines_of_the_clean_stack": [{"line": "Si 2p", "layer": "Si", "inner_atoms": 81, "of_which_a_hole_counts_in_the_mean": 1, "shift_eV": "the zero", "Si 2p binding energy from the valence edge of Si, eV": {"HSE06": 99.16, "r²SCAN": 99.3, "PBEsol": 99.62}, "standard_deviation_of_their_initial_state_shifts_in_PBEsol_eV": 0.12, "slope_of_the_layer's_initial_state_shifts_along_z_in_PBEsol_eV_per_nm": 0.03, "part of the line that is screening by the other layers, in the continuum model, eV": 0.02}, {"line": "Si 2p", "layer": "amorphous Si₄O₅N₂", "inner_atoms": 14, "of_which_a_hole_counts_in_the_mean": 3, "shift_eV": {"HSE06": 3.64, "r²SCAN": 3.76, "PBEsol": 3.39}, "Si 2p binding energy from the valence edge of Si, eV": {"HSE06": 102.8, "r²SCAN": 103.06, "PBEsol": 103.01}, "standard_deviation_of_their_initial_state_shifts_in_PBEsol_eV": 0.24, "slope_of_the_layer's_initial_state_shifts_along_z_in_PBEsol_eV_per_nm": -0.26, "part of the line that is screening by the other layers, in the continuum model, eV": -0.2}, {"line": "O 1s", "layer": "amorphous Si₄O₅N₂", "inner_atoms": 17, "of_which_a_hole_counts_in_the_mean": 3, "shift_eV": "the zero", "O 1s binding energy from the valence edge of Si, eV": {"HSE06": 532.01, "r²SCAN": 532.35, "PBEsol": 532.5}, "standard_deviation_of_their_initial_state_shifts_in_PBEsol_eV": 0.14, "slope_of_the_layer's_initial_state_shifts_along_z_in_PBEsol_eV_per_nm": -0.26, "part of the line that is screening by the other layers, in the continuum model, eV": -0.19}], "the_same_atoms_in_the_clean_stack": [{"atom": "Si173", "place": "5.1 Å into the amorphous Si₄O₅N₂ from interface 2", "bonds_angstrom": {"O204": 1.629, "O235": 1.63, "N143": 1.713, "N135": 1.727}, "iao_charge": 1.66, "Si 2p shift, eV": {"HSE06": 3.29, "r²SCAN": 3.4, "PBEsol": 3.05}, "parts_of_PBEsol's_shift_eV": {"initial_state": 1.18, "final_state": 1.87}}, {"atom": "Si164", "place": "3.5 Å into the amorphous Si₄O₅N₂ from interface 2", "bonds_angstrom": {"O214": 1.611, "O229": 1.611, "O204": 1.625, "N138": 1.702}, "iao_charge": 1.75, "Si 2p shift, eV": {"HSE06": 3.54, "r²SCAN": 3.65, "PBEsol": 3.28}, "parts_of_PBEsol's_shift_eV": {"initial_state": 1.3, "final_state": 1.98}}, {"atom": "O229", "place": "3.4 Å into the amorphous Si₄O₅N₂ from interface 2", "bonds_angstrom": {"Si164": 1.611, "Si174": 1.629}, "bond_angles_degrees": [154], "iao_charge": -0.91, "O 1s shift, eV": {"HSE06": 0.02, "r²SCAN": 0.03, "PBEsol": 0.02}, "parts_of_PBEsol's_shift_eV": {"initial_state": 0.08, "final_state": -0.06}}], "with_the_defect": [{"charge": "0", "net_spin_moment_mu_B": 0, "Fermi levels at which our DFT code's HSE06 has it lowest of the charges that stayed at the defect, in eV over the valence edge of Si where that layer comes nearest, in a gap of 1.13 eV": [0.0, 1.13], "place": "4.8 Å into the amorphous Si₄O₅N₂ from interface 2", "new_bonds_angstrom": {"Si164–Si173": 2.52}, "atoms_with_a_hole": [{"atom": "Si173", "which": "1.4 Å from the defect's centre", "place": "5.0 Å into the amorphous Si₄O₅N₂ from interface 2", "bonds_angstrom": {"O235": 1.643, "N143": 1.734, "N135": 1.765, "Si164": 2.515}, "iao_charge": 1.19, "Si 2p shift, eV": {"HSE06": 2.64, "r²SCAN": 2.7, "PBEsol": 2.44}, "parts_of_PBEsol's_shift_eV": {"initial_state": 1.08, "final_state": 1.36}, "change_eV": {"HSE06": -0.65, "r²SCAN": -0.7, "PBEsol": -0.61}, "parts_of_PBEsol's_change_eV": {"initial_state": -0.1, "final_state": -0.51}, "size_check_eV": 0.01}, {"atom": "Si164", "which": "1.4 Å from the defect's centre", "place": "3.7 Å into the amorphous Si₄O₅N₂ from interface 2", "bonds_angstrom": {"O214": 1.628, "O229": 1.642, "N138": 1.723, "Si173": 2.515}, "iao_charge": 1.31, "Si 2p shift, eV": {"HSE06": 2.93, "r²SCAN": 2.99, "PBEsol": 2.7}, "parts_of_PBEsol's_shift_eV": {"initial_state": 1.25, "final_state": 1.45}, "change_eV": {"HSE06": -0.61, "r²SCAN": -0.66, "PBEsol": -0.58}, "parts_of_PBEsol's_change_eV": {"initial_state": -0.05, "final_state": -0.53}, "size_check_eV": 0.02}, {"atom": "O229", "which": "2.6 Å from the defect's centre", "place": "3.5 Å into the amorphous Si₄O₅N₂ from interface 2", "bonds_angstrom": {"Si174": 1.64, "Si164": 1.642}, "bond_angles_degrees": [154], "iao_charge": -0.9, "O 1s shift, eV": {"HSE06": -0.25, "r²SCAN": -0.25, "PBEsol": -0.25}, "parts_of_PBEsol's_shift_eV": {"initial_state": 0.04, "final_state": -0.29}, "change_eV": {"HSE06": -0.27, "r²SCAN": -0.28, "PBEsol": -0.27}, "parts_of_PBEsol's_change_eV": {"initial_state": -0.04, "final_state": -0.23}, "size_check_eV": 0.0}], "near_atoms_angstrom": {"Si173": [0.17, -1.32, -0.27], "Si164": [0.07, 0.79, 1.1], "O235": [-1.15, -2.07, 0.37], "N138": [1.6, 1.57, 0.92], "O214": [0.09, 0.04, 2.55], "O229": [-1.01, 2.02, 1.26], "N135": [-0.01, -1.66, -1.99], "N143": [1.6, -2.15, 0.25], "N124": [-3.01, -0.02, 0.86], "Si151": [-2.44, -1.66, 1.24], "O212": [1.29, 2.59, -1.45], "O196": [-2.71, -1.01, -1.51], "Si166": [2.93, 0.67, 1.46], "H144": [1.88, -2.89, -0.37], "O208": [2.61, -0.73, 2.23], "Si179": [-1.72, -2.02, -2.31], "Si155": [1.76, 3.05, 0.06]}, "PBEsol's initial-state changes of the near atoms' lines, with no hole, eV": {"Si173 2p": -0.1, "Si164 2p": -0.05, "O235 1s": 0.05, "N138 1s": 0.1, "O214 1s": 0.01, "O229 1s": -0.04, "N135 1s": 0.08, "N143 1s": -0.04, "N124 1s": 0.02, "Si151 2p": -0.04, "O212 1s": 0.01, "O196 1s": -0.02, "Si166 2p": -0.03, "O208 1s": -0.04, "Si179 2p": 0.02, "Si155 2p": 0.05}}], "agreement_of_the_functionals_on_the_changes": {"margin": 0.1, "all methods": {"on_each_atom's_sign": {"agree": 3, "disagree": 0}, "on_each_pair's_order": {"agree": 2, "disagree": 0, "too_close_to_tell": 1}}, "r²SCAN against HSE06": {"on_each_atom's_sign": {"agree": 3, "disagree": 0}, "on_each_pair's_order": {"agree": 2, "disagree": 0, "too_close_to_tell": 1}, "mean_difference": -0.0367, "mean_absolute_difference_as_percent_of_the_mean_size": 7.2, "mean_absolute_difference_in_changes_between_atoms_as_percent_of_their_mean_size": 10.5}, "PBEsol against HSE06": {"on_each_atom's_sign": {"agree": 3, "disagree": 0}, "on_each_pair's_order": {"agree": 2, "disagree": 0, "too_close_to_tell": 1}, "mean_difference": 0.0233, "mean_absolute_difference_as_percent_of_the_mean_size": 4.6, "mean_absolute_difference_in_changes_between_atoms_as_percent_of_their_mean_size": 10.5}}, "median minutes for one hole on 32 CPUs, with each functional starting from the last one's orbitals": {"PBEsol": 3.1, "r²SCAN": 4.0, "HSE06": 16.7}, "run_times": ["single points of the ground state in VASP, in PBEsol, then r²SCAN, then HSE06, 2 runs (235 to 236 atoms): 1,528 to 1,782 s each on 32 vCPUs (AMD EPYC).", "single points with a core hole in VASP, in PBEsol, then r²SCAN, then HSE06, 12 runs (235 to 236 atoms): 923 to 1,903 s each on 32 vCPUs (AMD EPYC, Intel Xeon)."]}